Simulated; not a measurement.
{"formula": "CaAlSi2", "space_group": "Pnma", "property": "Bader charges", "method": {"name": "r²SCAN, with Bader's analysis of the density", "program": "our DFT code", "known_error": "In our tests on over 100 crystals, our DFT code's and VASP's mean charges of an element differed by 0.01 e in the median, and by about 0.3 e at most, in perchlorates, where our DFT code's match a calculation with all the electrons."}, "notes": ["Sites are numbered by element in the order of the structure's list, and are given only where an element's atoms differ by 0.05 e or more.", "A Bader charge is not an oxidation state: in a salt it's usually smaller, and in an alloy it also counts how the atoms share the space.", "Our own script averages the atoms' charges, and gives any maximum of the density on a bond between two like atoms of a non-metal or metalloid to those atoms.", "Electrons between the atoms, as in an electride, count as an atom's unless the density has a maximum there."], "caution": "The crystal's structure or ground state is in some doubt; see the notes after the results.", "structure": {"cell": {"a": 13.557, "b": 4.266, "c": 10.843}, "sites": [["Ca", "4c", 0.0584, 0.25, 0.2437], ["Ca", "4c", 0.3032, 0.25, 0.4692], ["Al", "4c", 0.059, 0.25, 0.5545], ["Al", "4c", 0.3118, 0.25, 0.1772], ["Si", "4c", 0.0295, 0.25, 0.9694], ["Si", "4c", 0.1052, 0.25, 0.7769], ["Si", "4c", 0.2809, 0.25, 0.751], ["Si", "4c", 0.3712, 0.25, 0.9553]], "relaxed_in": "r²SCAN", "starting_structure": "a calculated one from the Alexandria database"}, "values": {"mean_charges_e": {"Ca": 1.36, "Al": 1.54, "Si": -1.45}, "charges_of_unlike_sites_e": {"Al1": 1.61, "Al2": 1.46, "Si1": -0.71, "Si2": -1.53, "Si3": -1.35, "Si4": -2.21}, "mean_basin_volumes_Å3": {"Ca": 14.0, "Al": 10.0, "Si": 27.2}}, "ground_state": {"method": "r²SCAN", "program": "our DFT code", "energy_above_hull_meV_per_atom": 123, "magnetic_order": "none"}, "notes_on_the_results": {"notes": ["The remaining notes are on the crystal's structure and ground state.", "Another structure of this formula, one from Alexandria in space group P-3m1, lies 98 meV per atom below the crystal."]}, "run_times": {"this_property": ["Our DFT code, r²SCAN single point with Bader charges (32 atoms, 144 k-points): 24 s on 16 vCPUs (Intel Xeon)."]}}